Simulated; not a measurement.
{"formula": "H2S", "space_group": "I4_1/acd", "property": "band gap", "method": {"name": "HSE06, without phonons or spin–orbit coupling, but for the values that name the coupling", "program": "dft", "known_error": "In our tests on crystals of molecules or rare-gas atoms, HSE06's gap was 2 to 4.6 eV narrower than our G₀W₀'s and 3.8 narrower than one measured band gap, though 0.3 above one edge of absorption."}, "notes": ["Coordinates of k are in the reciprocal axes of the conventional cell."], "caution": "The crystal's structure or ground state is in some doubt; see the notes after the results.", "structure": {"origin_choice": 2, "cell": {"a": 8.049, "c": 11.613}, "sites": [["H", "32g", 0.0192, -0.0091, 0.3344], ["S", "16e", 0.4053, 0, 0.25]], "relaxed_in": "r²SCAN+rVV10", "starting_structure": "a calculated one from the Materials Project"}, "values": {"band_gap_eV": 4.44, "gap_type": "indirect", "valence_top_at": "zone-boundary point k = (0, 0, 1)", "conduction_bottom_at": "Γ", "least_direct_gap_eV": 4.58, "least_direct_gap_at": "Γ", "band_gap_with_spin_orbit_eV": 4.44}, "ground_state": {"method": "r²SCAN+rVV10", "program": "dft", "energy_above_hull_meV_per_atom": 41, "band_gap_eV": 3.52, "magnetic_order": "none"}, "notes_on_the_results": {"notes": ["Spin–orbit coupling doesn't change the gap in r²SCAN on this structure, and so is taken not to change HSE06's.", "The remaining notes are on the crystal's structure and ground state.", "The crystal's relaxation moved far from the starting structure.", "The crystal lies 41 meV per atom above another structure of this formula, one from the Materials Project in space group Pbcm."]}, "run_times": {"this_property": ["HSE06 single point with band energies (24 atoms, 16 k-points, bands at 2 k-points): 12 s on 16 vCPUs (Intel Xeon).", "r²SCAN single point, 2 runs (24 atoms): 5 s (3×3×3 k-mesh) and 11 s (5×5×5 k-mesh) on 4 vCPUs (Intel Xeon).", "r²SCAN single point with band energies (24 atoms, 3×3×3 k-mesh, bands at 37 k-points): 3 s on 16 vCPUs (AMD EPYC).", "r²SCAN single point with band energies (24 atoms, 3×3×3 k-mesh, bands at 12 k-points): 9 s on 4 vCPUs (Intel Xeon).", "r²SCAN+SOC single point with band energies (24 atoms, 3×3×3 k-mesh, with a search for the band edges over many further k-points): 12 s on 16 vCPUs (Intel Xeon).", "Together these used 8.9 vCPU-minutes.", "Of these, the runs added for a study of the band edges with spin–orbit coupling (methods run: r²SCAN, r²SCAN+SOC) used 5.7 vCPU-minutes.", "A calculation may also rest on runs that weren't added for it."]}}